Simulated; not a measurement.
{"formula": "AgMgVO4", "space_group": "Pnma", "property": "Bader charges", "method": {"name": "r²SCAN, with Bader's analysis of the density", "program": "our DFT code", "known_error": "In our tests on over 100 crystals, our DFT code's and VASP's mean charges of an element differed by 0.01 e in the median, and by about 0.3 e at most, in perchlorates, where our DFT code's match a calculation with all the electrons."}, "notes": ["Sites are numbered by element in the order of the structure's list, and are given only where an element's atoms differ by 0.05 e or more.", "A Bader charge is not an oxidation state: in a salt it's usually smaller, and in an alloy it also counts how the atoms share the space.", "Our own script averages the atoms' charges, and gives any maximum of the density on a bond between two like atoms of a non-metal or metalloid to those atoms.", "The remaining notes are on the crystal's structure and ground state.", "r²SCAN puts Cu's and Ag's filled d levels too high, so such a compound's gap is typically 0.8 to 1.5 eV too narrow, and can close."], "values": {"mean_charges_e": {"Ag": 0.69, "Mg": 1.78, "V": 2.25, "O": -1.18}, "charges_of_unlike_sites_e": {"O1": -1.26, "O2": -1.21, "O3": -1.12}, "mean_basin_volumes_Å3": {"Ag": 17.0, "Mg": 5.0, "V": 7.2, "O": 13.7}}, "structure": {"cell": {"a": 9.408, "b": 6.705, "c": 5.315}, "sites": [["Ag", "4c", 0.1507, 0.25, 0.4973], ["Mg", "4a", 0, 0, 0], ["V", "4c", 0.3218, 0.25, 0.023], ["O", "4c", 0.1348, 0.25, 0.0584], ["O", "4c", 0.3841, 0.25, 0.7141], ["O", "8d", 0.1144, 0.5516, 0.6833]], "relaxed_in": "r²SCAN", "starting_structure": "a calculated one from the Materials Project"}, "ground_state": {"method": "r²SCAN", "program": "our DFT code", "energy_above_hull_meV_per_atom": 11, "magnetic_order": "none"}, "run_times": {"this_property": ["Our DFT code, r²SCAN single point with Bader charges (28 atoms, 120 k-points): 14 s on 16 vCPUs (AMD EPYC)."]}}